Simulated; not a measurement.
{"formula": "Rb3Pb2PaO6", "space_group": "P-3m1", "property": "band gap", "method": {"name": "HSE06, without phonons or spin–orbit coupling, but for the values that name the coupling", "program": "dft", "known_error": "In our three tests on gaps that end in an empty f level, HSE06 without spin–orbit coupling lay 0 to 1.1 eV above the measured optical gap."}, "notes": ["HSE06's band edges were sought on its k-mesh, at points where the ground state's bands lie at or near their edges, and where its own levels pointed to a narrower gap. So a place that symmetry doesn't fix is usually taken from those bands, and is only rough.", "The change that spin–orbit coupling makes to the gap is from HSE06 made self-consistent with it.", "Coordinates of k are in the reciprocal axes of the conventional cell.", "The remaining notes are on the crystal's structure and ground state.", "Few compounds of Pa have been made, so a missing competing phase is likelier than usual."], "structure": {"cell": {"a": 6.252, "c": 7.477}, "sites": [["Rb", "1a", 0, 0, 0], ["Rb", "2d", "1/3", "2/3", 0.3553], ["Pb", "2d", "1/3", "2/3", 0.8252], ["Pa", "1b", 0, 0, 0.5], ["O", "6i", 0.1633, 0.8367, 0.6709]], "relaxed_in": "r²SCAN", "starting_structure": "a calculated one from the Alexandria database"}, "values": {"band_gap_eV": 3.75, "gap_type": "indirect", "valence_top_at": "near k = (0, 0.39, 0.38)", "conduction_bottom_at": "H", "least_direct_gap_eV": 3.92, "least_direct_gap_at": "near k = (0.42, 0.17, 0.5)", "band_gap_with_spin_orbit_eV": 3.68, "least_direct_gap_with_spin_orbit_eV": 3.83}, "ground_state": {"method": "r²SCAN", "program": "dft", "energy_above_hull_meV_per_atom": 0, "band_gap_eV": 3.1, "band_gap_with_spin_orbit_eV": 2.99, "magnetic_order": "none"}, "run_times": {"this_property": ["HSE06 single point with band energies, 2 runs (12 atoms, 18 k-points): 32 s (bands at 2 k-points) and 37 s (bands at 5 k-points) on 16 vCPUs (Intel Xeon).", "HSE06+SOC single point with band energies (12 atoms, 18 k-points, bands at 2 k-points): 3.9 min on 16 vCPUs (Intel Xeon).", "Together these used 81 vCPU-minutes."]}}